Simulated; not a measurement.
{"formula": "Mg3BiN", "space_group": "Pm-3m", "property": "point defect", "of": {"defect": "Bi vacancy"}, "method": {"name": "r²SCAN supercell at one k-point, searched from several starting structures in PBEsol, corrected for its size, and set against HSE06's band edges", "program": "VASP 6.6.1, with our DFT code for the band edges and the permittivity, and pydefect 0.10.1 for the correction", "known_error": "Seven anion vacancies' levels were 0.6 eV from measured ones on average; formation energies were 0.5 eV off for Schottky and Frenkel pairs, nearly all in halides, and a like calculation of neutral oxygen vacancies was 0.8 eV off."}, "notes": ["N₂ is taken as no richer than at 1000 K and 1 bar, and all else is at 0 K.", "The remaining notes are on the crystal's structure and ground state.", "Without spin–orbit coupling, the gap in r²SCAN of a compound of Pb, Bi or Po can be far wider than the real one, as it is in PbTe and Bi₂Te₃.", "With spin–orbit coupling a gap in r²SCAN is usually too narrow, so it needn't be nearer the real one than the gap without."], "caution": "Some of these results are doubtful; see the notes after them.", "values": {"host_band_gap_eV": 1.26, "stable_charges": [3, 2, 1, 0], "transition_levels": [{"charges": "+3/+2", "above_valence_band_eV": 0.03, "below_conduction_band_eV": 1.23}, {"charges": "+2/+1", "above_valence_band_eV": 0.43, "below_conduction_band_eV": 0.83}, {"charges": "+1/0", "above_valence_band_eV": 1.26, "below_conduction_band_eV": 0.0, "kind": "shallow donor"}], "formation_energy_with_fermi_level_at_valence_band_top_eV": {"+3": 0.13, "+2": 0.16, "+1": 0.59, "0": 1.85}, "formation_energy_with_fermi_level_in_mid_gap_eV": 1.22, "growth_for_these_energies": {"favours_the_defect": "most", "chemical_potentials_from_elements_at_0_K_eV": {"Bi": -0.87}, "in_equilibrium_with": ["elemental Mg", "solid Mg₃N₂ from the Materials Project"]}, "opposite_growth": {"chemical_potentials_from_elements_at_0_K_eV": {"Bi": 0.0}, "in_equilibrium_with": ["elemental Bi"], "adds_to_formation_energy_eV": 0.87}, "unpaired_electrons": {"+3": 0, "+2": 1, "+1": 0}, "capture_of_a_carrier": {"charge_before": 2, "captures": "electron", "zero_phonon_line_eV": 0.83, "relaxation_energy_eV": 0.25, "mean_phonon_energy_meV": 42, "huang_rhys_factor": 5.9, "classical_barrier_to_nonradiative_capture_eV": 0.34, "emission_peak_if_radiative_eV": 0.58, "emission_width_at_300_K_eV": 0.29}}, "structure": {"cell": {"a": 4.396}, "sites": [["Mg", "3c", 0, 0.5, 0.5], ["Bi", "1a", 0, 0, 0], ["N", "1b", 0.5, 0.5, 0.5]], "relaxed_in": "r²SCAN", "starting_structure": "a calculated one from the Open Quantum Materials Database"}, "ground_state": {"method": "r²SCAN", "program": "our DFT code", "energy_above_hull_meV_per_atom": 0, "magnetic_order": "none"}, "notes_on_the_results": {"notes": ["Charges from +3 to −3 were calculated, in a supercell of 50 atoms whose images lie 9.8 Å apart. There, at one mean-value k-point, away from Γ, VASP relaxed 16 defect structures with PBEsol, and then, with r²SCAN, the best at each charge that the defect held. A relaxation stops, often at its first step in the second functional, once it is predicted to gain under 4 meV more in the first or 8 meV in the second, and that gain is counted. One that runs out of steps may have up to 50 meV left. The size correction (after Kumagai and Oba) uses a static permittivity of 27.", "Aligned by the mean electrostatic potential, HSE06's valence-band top lies 0.27 eV below r²SCAN's, and its conduction-band bottom 0.08 eV below r²SCAN's, whose gap is 1.07 eV with the supercell's settings. These values leave out spin–orbit coupling, which narrows the ground state's gap by 0.41 eV. Unless it is said below, a deep level stays put while those edges move, so its depth changes by that edge's shift.", "The level (+1/0) is shallow: no deeper state of its electron was found by a search that began in PBEsol, and a hydrogen-like model with a calculated band mass of 0.23 free-electron masses binds it by under 0.01 eV.", "At a charge of +3, its 12 nearest Mg (at first 3.11 Å away) move about 0.1 Å outwards. At a charge of +2, with one unpaired electron, its 12 nearest Mg (at first 3.11 Å away) move about 0.05 Å outwards. At a charge of +1, its 12 nearest Mg (at first 3.11 Å away) move by under 0.05 Å on average.", "At a charge of +2 the defect can capture an electron from the conduction-band bottom, which frees 0.83 eV. The atoms then move, by 1.4 amu^½ Å in mass-weighted distance, and give 0.25 eV to phonons, so the emission peaks at 0.58 eV. Of that relaxation, 0.11 eV is the correction for the cell's size, mostly for the ions' polarisation beyond it. The motion and its forces are only those within the cell. By the forces that set off that motion, the phonons' mean energy is 42 meV, and so the Huang–Rhys factor is 5.9. That makes the band 0.24 eV wide at half its height in the cold, and 0.29 eV at 300 K. The two states' parabolas cross 0.34 eV up, which is the classical barrier to capture without light. Any error in HSE06's gap passes into these energies. Stiff modes rule the phonons' mean energy, so the Huang–Rhys factor is a lower bound. In our tests in GaN, this method's emission peaks were 0.15 to 0.9 eV too low.", "That near the valence-band top, and at so high a charge, (+3/+2) may not lie in the gap at all, given the error of the correction for the cell's size.", "With the Fermi level at the valence-band top, the formation energy is 3.81 eV at a charge of −1, 5.67 eV at −2 and 7.72 eV at −3. By these runs those charges are never stable, and in a larger cell the defect may not keep them.", "The level (+3/+2) lies inside r²SCAN's own valence band, and would leave the gap if it moved with that edge to HSE06's."]}, "run_times": {"this_property": ["Our DFT code, r²SCAN single point (5 atoms, 108 k-points): 5 s on 4 vCPUs (AMD EPYC).", "Our DFT code, HSE06 single point with band energies (5 atoms, 256 k-points, bands at 3 k-points): 24 s on 16 vCPUs (Intel Xeon).", "Our DFT code, r²SCAN single point with band energies (5 atoms, 256 k-points, bands at 4 k-points): 8 s on 4 vCPUs (Intel Xeon).", "Our DFT code, r²SCAN DFPT Γ-point phonons, permittivity and Born charges with their ground state (5 atoms, 256 k-points, 2,048-point k-mesh for the density and further k-points of its own for the field's response): 2.0 min on 4 vCPUs (Intel Xeon).", "pydefect, finite-size charge corrections, 24 runs: 2 to 3 s each on 4 vCPUs, summing to 50 s.", "Its runs, timed or not, include those on the perfect crystal, and any on an element, but not those behind its hull of competing phases."]}}